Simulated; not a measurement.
{"formula": "AgCd2InSe4", "space_group": "I-42m", "property": "doping limits", "method": {"name": "r²SCAN+rVV10 supercells of the charged native defects, at one k-point, corrected for their size, and set against HSE06's band edges", "program": "VASP 6.6.1, with our DFT code for the band edges and the permittivity, and pydefect 0.10.1 for the correction", "known_error": "Where two crystals' limits differed by 0.75 eV or more, the one with the lower value had reached the higher measured carrier density in 26 of 26 p-type pairs, mostly against three oxides, and 36 of 47 n-type ones, and in wide gaps the limits can be too hopeful by 0.7 eV or more."}, "notes": ["The limits are from vacancies of Ag, Cd, In and Se; interstitial Ag, Cd, In and Se; the antisites Se on Ag, Se on Cd, Se on In, Ag on Se, Cd on Se, Cd on Ag, In on Se, In on Ag, In on Cd, Ag on Cd, Ag on In and Cd on In. Net charges are in brackets, with any spin. With its electrons paired, each is taken at its usual charges, or, if it has none, at growing charges of both signs, up to one that is too great for it, and beyond 4 only as far as its ions' full charges lead. Unpaired electrons are tried where one of those states has a level for them. A listed state needn't be the defect's stable one anywhere in the gap, and at a high charge may include carriers that the host traps beside it. The supercell has 48 atoms, and its images lie 11.4 Å apart. There, at one mean-value k-point, away from Γ, VASP relaxed 77 defect structures with PBEsol, and then, with r²SCAN+rVV10, each defect's best at each charge that it held. A relaxation stops, often at its first step in the second functional, once it is predicted to gain under 4 meV more in the first or 8 meV in the second, and that gain is counted. One that runs out of steps may have up to 50 meV left. The size correction (after Kumagai and Oba) uses a static permittivity of 10.4 to 10.6 by axis.", "A limit is the Fermi level at which the first of these native defects costs nothing, and says nothing of whether a dopant dissolves or is shallow.", "The remaining notes are on the crystal's structure and ground state.", "r²SCAN+rVV10 puts Cu's and Ag's filled d levels too high, so such a compound's gap is typically 0.6 to 1.1 eV too narrow, and can close."], "values": {"host_band_gap_eV": 1.19, "p_type_limit_above_valence_band_eV": 0.49, "n_type_limit_below_conduction_band_eV": -0.14, "growth_for_these_limits": "the best for each doping"}, "structure": {"cell": {"a": 6.115, "c": 11.978}, "sites": [["Ag", "2a", 0, 0, 0], ["Cd", "4d", 0, 0.5, 0.25], ["In", "2b", 0, 0, 0.5], ["Se", "8i", 0.2468, 0.2468, 0.3769]], "relaxed_in": "r²SCAN+rVV10", "starting_structure": "a calculated one from the Alexandria database"}, "ground_state": {"method": "r²SCAN+rVV10", "program": "our DFT code", "energy_above_hull_meV_per_atom": 1, "magnetic_order": "none"}, "notes_on_the_results": {"notes": ["Aligned by the mean electrostatic potential, HSE06's valence-band top lies 0.32 eV below r²SCAN+rVV10's, and its conduction-band bottom 0.24 eV above r²SCAN+rVV10's, whose gap is 0.63 eV with the supercell's settings. The chemical potentials are bounded by the crystal's competing phases, calculated in our DFT code with r²SCAN+rVV10 at 0 K. Any lower form of its own formula is ignored. These energies put the crystal 1 meV per atom above its competing phases of other formulas, which is within the functional's error, so it is taken as level with them, which narrows the chemical potentials' range or fixes them.", "p-type limit: 0.49 eV, counted from the valence-band top into the gap. With the Fermi level there, Cd on Ag (+) costs nothing. This is with chemical potentials, counted from the elements at 0 K, of −0.16 eV for Ag, −1.40 eV for Cd, −1.73 eV for In and −0.05 eV for Se, in equilibrium with solid CdSe from the Materials Project, solid AgInSe₂ from the Materials Project, solid AgSe₂ (structure by analogy) and solid Ag₂Se from the Materials Project. The limit depends on how stable solid AgSe₂ really is, for which only a predicted structure was used.", "In that growth, with the Fermi level at the valence-band top, the formation energies, in the order in which the donors would pin it, are −0.49 eV for Cd on Ag (+), −0.48 eV for In on Cd (+), −0.37 eV for In on Ag (2+), 0.19 eV for interstitial Ag (+), 0.75 eV for interstitial Cd (2+), 1.45 eV for interstitial In (3+), 1.97 eV for Se on Ag (3+), 1.35 eV for Se on Cd (2+), 1.51 eV for the Se vacancy (2+), 2.42 eV for Ag on Se (3+), 0.87 eV for In on Ag (+, spin 1/2), 2.83 eV for In on Se (3+), 0.97 eV for Se on Ag (+), 2.01 eV for interstitial In (2+, spin 1/2), 1.22 eV for Se on In (+), 1.25 eV for Se on Cd (+, spin 1/2), 2.72 eV for Cd on Se (2+), 2.80 eV for Ag on Se (2+, spin 1/2), 3.32 eV for In on Se (2+, spin 1/2), 2.09 eV for Ag on Se (+), 2.62 eV for interstitial In (+), 3.46 eV for Cd on Se (+, spin 1/2) and 3.74 eV for In on Se (+). Where a defect costs more at a greater charge, by these energies it never takes that charge with the Fermi level in the gap. Cd on Ag (+) has 4 Se at 2.68 Å, where Ag had 4 Se at 2.64 Å.", "n-type limit: −0.14 eV, counted from the conduction-band bottom into the gap, and so inside the band. Only with the Fermi level there would the Ag vacancy (−) and Ag on Cd (−) cost nothing. By HSE06's edges that is too near the edge to tell whether n-type doping is hindered. This is with chemical potentials, counted from the elements at 0 K, of 0.00 eV for Ag, −1.01 eV for Cd, −1.12 eV for In and −0.44 eV for Se, in equilibrium with elemental Ag, solid CdSe from the Materials Project and solid AgInSe₂ from the Materials Project.", "In that growth, with the Fermi level at the conduction-band bottom, the formation energies, in the order in which the acceptors would pin it, are 0.14 eV for the Ag vacancy (−), 0.14 eV for Ag on Cd (−), 0.23 eV for Cd on In (−), 0.76 eV for the Cd vacancy (2−), 1.09 eV for Ag on In (2−), 2.28 eV for the In vacancy (3−), 2.23 eV for the In vacancy (2−, spin 1/2), 1.20 eV for Ag on In (−, spin 1/2), 2.92 eV for the Se vacancy (2−), 3.21 eV for interstitial Se (2−), 1.61 eV for the Cd vacancy (−, spin 1/2), 2.35 eV for the Se vacancy (−, spin 1/2), 5.37 eV for In on Se (2−, spin 1/2), 5.49 eV for Cd on Se (2−), 2.86 eV for interstitial Se (−, spin 1/2), 3.05 eV for Ag on Se (−), 4.19 eV for In on Se (−) and 4.40 eV for Cd on Se (−, spin 1/2). Where a defect costs more at a greater charge, by these energies it never takes that charge with the Fermi level in the gap. Around the Ag vacancy (−), its 4 nearest Se (at first 2.64 Å away) move about 0.2 Å inwards.", "Se on Ag (2+), Se on Cd (4+), Se on Cd (3+), Se on In (3+), Se on In (2+), Cd on Se (4+), Cd on Se (3+), In on Se (5+) and In on Se (4+) are left out, since each doesn't hold that charge here, and takes electrons from the valence band or from distant atoms. Ag on Se (3−), Ag on Se (2−), Cd on Se (4−), Cd on Se (3−), In on Se (3−) and In on Cd (−) are left out, since each doesn't hold that charge here, and gives electrons to the conduction band or to distant atoms. Whether a defect holds a charge was tested only in PBEsol or r²SCAN, so a state that is left out might be held with the Fermi level between r²SCAN's band edge and HSE06's. The n-type limit lies beyond r²SCAN's own band edge, so such a state could pin the Fermi level sooner. A hole or an electron in a wide orbital that is made of a band's own states is taken to move with that band's edge from r²SCAN to HSE06. The formation energies above include that change, which is 0.32 eV for Ag on Se (2+, spin 1/2), 0.32 eV for the Cd vacancy (−, spin 1/2), 0.49 eV for Cd on Se (2−), 0.24 eV for Cd on Se (−, spin 1/2) and 0.24 eV for In on Se (2−, spin 1/2)."]}, "run_times": {"this_property": ["Our DFT code, r²SCAN single point, 2 runs (8 atoms): 6 s (75 k-points) and 12 s (200 k-points) on 4 vCPUs (Intel Xeon 6975P-C).", "Our DFT code, r²SCAN single point with band energies, 3 runs (8 atoms): from 8 s (75 k-points, bands at 4 k-points) to 14 s (5×5×5 k-mesh, bands at 70 k-points) on 4 vCPUs, summing to 31 s.", "Our DFT code, HSE06 single point (8 atoms, 75 k-points): 36 s on 16 vCPUs (AMD EPYC).", "Our DFT code, r²SCAN DFPT Γ-point phonons, permittivity and Born charges with their ground state (8 atoms, 200 k-points, further k-points of its own for the field's response): 4.3 min on 4 vCPUs (Intel Xeon 6975P-C).", "pydefect, finite-size charge corrections, 119 runs: 2 to 3 s each on 4 vCPUs, summing to 4.2 min.", "Its runs, timed or not, include those on the perfect crystal, and any on an element, but not those behind its hull of competing phases."]}}